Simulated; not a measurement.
{"material": "amorphous Zn₀.₈Mg₀.₂O₁ on GaN", "family": "amorphous insulators on GaN and silicon carbide", "design": {"channel": "GaN", "host": "Zn", "guest": "Mg", "share": 0.2, "nitrogen": 0}, "what": "one periodic stack of amorphous Zn₀.₈Mg₀.₂O₁ and GaN(0001), with two interfaces", "formula": "Ga120Mg15Zn60H18N120O84", "method": "Quenched from the melt with the learned potential PET-MAD, and partly relaxed in r²SCAN with the channel's inner planes held. The barriers use this stack's line-up, HSE06 edges for the channel, and dielectric-dependent PBE0 edges for the vibrating glass. The channel is two mirrored halves, whose backs are capped with hydrogen and face each other across a gap.", "check_against_measurements": {"summary": "Barriers for holes were compared with 18 photoemission values from three groups, mostly of simple oxides on GaN. A change of insulator within one group's values was 0.63 eV off, against 1.03 eV for predicting no change, but among the metal oxides alone it was hardly better than predicting no change. Barriers for electrons failed the same check (1.6 eV off, no better than no change), and oxynitrides, the interface's own dipole and the other properties are unchecked.", "properties": {"barrier for holes": {"bar": "missed, with an error in a change of 0.63 eV, where 0.5 was allowed and predicting no change gives 1.03", "least_change_taken_as_resolved": "0.65 eV"}}, "failed": {"barrier for electrons": "an error in a change of 1.63 eV, against a bar of 0.50 and 1.60 for predicting no change"}}, "known_limit": "Against 12 measured cases on GaN and SiC, ten of this method's conduction edges were within about 0.8 eV, as often high as low. MgO's was about 3 eV too low, and that of an oxide of Al and Ti 1.5 eV too high. So a change in the barrier for electrons between insulators was no better than predicting none.", "caveats": ["By our own rule, a cell is partly crystallised if its cations' strongest Bragg peak is over half a perfect crystal's. Glassy ones have 0.15 to 0.4 of it, and some lie between.", "The hybrid's gaps of these glasses can miss those of real films by about 2 eV either way. Silica's is 9.9 eV against a measured 8.9 (Afanas'ev and Stesmans, 2000), and MgO's barriers on GaN are 2.3 eV for holes and 0.1 for electrons, against a measured 1.2 and 2.8 (Supardan and colleagues, 2019)."], "against_photoemission": "This very pair wasn't compared. In the check's ZnO on GaN, the barrier for holes is 0.71 eV below one group's measured value. This design may miss by another amount.", "quench_ps": 14.7, "partly_crystallised": false, "strongest_bragg_peak_of_the_cations": 0.39, "barriers_ev": {"electrons": -0.494, "holes": 0.639}, "r2scan_gap_at_one_k_point_ev": 1.987, "largest_force_left_ev_angstrom": 0.057, "structure_from_learned_potential": {"lattice_angstrom": [[9.567, 5.524, 0.0], [-9.567, 5.524, 0.0], [0.0, 0.0, 48.792]], "sites_fractional": [["Ga", 0.9975, 0.5035, 0.575], ["Ga", 0.1713, 0.8395, 0.5746], ["Ga", 0.9997, 0.0015, 0.5754], ["Ga", 0.165, 0.3356, 0.5758], ["Ga", 0.3318, 0.666, 0.5745], ["Ga", 0.3347, 0.1713, 0.5767], ["Ga", 0.5031, 0.5018, 0.5744], ["Ga", 0.6661, 0.8361, 0.5741], ["Ga", 0.5013, 0.0016, 0.5747], ["Ga", 0.6661, 0.3337, 0.5747], ["Ga", 0.8347, 0.6711, 0.5734], ["Ga", 0.8358, 0.1709, 0.5753], ["N", 0.1658, 0.6688, 0.5619], ["N", 0.3368, 0.0069, 0.562], ["N", 0.1672, 0.1695, 0.5629], ["N", 0.3337, 0.4993, 0.5622], ["N", 0.4983, 0.8337, 0.5615], ["N", 0.4997, 0.3338, 0.5618], ["N", 0.6671, 0.6698, 0.5613], ["N", 0.8343, 0.0031, 0.562], ["N", 0.6681, 0.168, 0.5618], ["N", 0.8315, 0.5016, 0.5615], ["N", 0.0029, 0.8373, 0.5616], ["N", 0.0012, 0.338, 0.5621], ["Ga", 0.1664, 0.6669, 0.5219], ["Ga", 0.334, 0.0014, 0.522], ["Ga", 0.1671, 0.1671, 0.5225], ["Ga", 0.3332, 0.4996, 0.522], ["Ga", 0.4997, 0.8334, 0.5217], ["Ga", 0.4996, 0.3329, 0.522], ["Ga", 0.6665, 0.667, 0.5215], ["Ga", 0.8338, 0.0006, 0.522], ["Ga", 0.667, 0.1668, 0.5219], ["Ga", 0.8331, 0.4999, 0.5217], ["Ga", 0.0007, 0.8342, 0.5217], ["Ga", 0.0003, 0.3339, 0.522], ["N", 0.0, 0.5, 0.5087], ["N", 0.1667, 0.8333, 0.5087], ["N", 0.0, 0.0, 0.5087], ["N", 0.1667, 0.3333, 0.5087], ["N", 0.3333, 0.6667, 0.5087], ["N", 0.3333, 0.1667, 0.5087], ["N", 0.5, 0.5, 0.5087], ["N", 0.6667, 0.8333, 0.5087], ["N", 0.5, 0.0, 0.5087], ["N", 0.6667, 0.3333, 0.5087], ["N", 0.8333, 0.6667, 0.5087], ["N", 0.8333, 0.1667, 0.5087], ["Ga", 0.0, 0.5, 0.4686], ["Ga", 0.1667, 0.8333, 0.4686], ["Ga", 0.0, 0.0, 0.4686], ["Ga", 0.1667, 0.3333, 0.4686], ["Ga", 0.3333, 0.6667, 0.4686], ["Ga", 0.3333, 0.1667, 0.4686], ["Ga", 0.5, 0.5, 0.4686], ["Ga", 0.6667, 0.8333, 0.4686], ["Ga", 0.5, 0.0, 0.4686], ["Ga", 0.6667, 0.3333, 0.4686], ["Ga", 0.8333, 0.6667, 0.4686], ["Ga", 0.8333, 0.1667, 0.4686], ["N", 0.1667, 0.6667, 0.4555], ["N", 0.3333, 1.0, 0.4555], ["N", 0.1667, 0.1667, 0.4555], ["N", 0.3333, 0.5, 0.4555], ["N", 0.5, 0.8333, 0.4555], ["N", 0.5, 0.3333, 0.4555], ["N", 0.6667, 0.6667, 0.4555], ["N", 0.8333, 1.0, 0.4555], ["N", 0.6667, 0.1667, 0.4555], ["N", 0.8333, 0.5, 0.4555], ["N", 0.0, 0.8333, 0.4555], ["N", 1.0, 0.3333, 0.4555], ["Ga", 0.1667, 0.6667, 0.4154], ["Ga", 0.3333, 1.0, 0.4154], ["Ga", 0.1667, 0.1667, 0.4154], ["Ga", 0.3333, 0.5, 0.4154], ["Ga", 0.5, 0.8333, 0.4154], ["Ga", 0.5, 0.3333, 0.4154], ["Ga", 0.6667, 0.6667, 0.4154], ["Ga", 0.8333, 1.0, 0.4154], ["Ga", 0.6667, 0.1667, 0.4154], ["Ga", 0.8333, 0.5, 0.4154], ["Ga", 0.0, 0.8333, 0.4154], ["Ga", 1.0, 0.3333, 0.4154], ["N", 0.0, 0.5, 0.4022], ["N", 0.1667, 0.8333, 0.4022], ["N", 0.0, 0.0, 0.4022], ["N", 0.1667, 0.3333, 0.4022], ["N", 0.3333, 0.6667, 0.4022], ["N", 0.3333, 0.1667, 0.4022], ["N", 0.5, 0.5, 0.4022], ["N", 0.6667, 0.8333, 0.4022], ["N", 0.5, 0.0, 0.4022], ["N", 0.6667, 0.3333, 0.4022], ["N", 0.8333, 0.6667, 0.4022], ["N", 0.8333, 0.1667, 0.4022], ["Ga", 0.0, 0.5, 0.3621], ["Ga", 0.1667, 0.8333, 0.3621], ["Ga", 0.0, 0.0, 0.3621], ["Ga", 0.1667, 0.3333, 0.3621], ["Ga", 0.3333, 0.6667, 0.3621], ["Ga", 0.3333, 0.1667, 0.3621], ["Ga", 0.5, 0.5, 0.3621], ["Ga", 0.6667, 0.8333, 0.3621], ["Ga", 0.5, 0.0, 0.3621], ["Ga", 0.6667, 0.3333, 0.3621], ["Ga", 0.8333, 0.6667, 0.3621], ["Ga", 0.8333, 0.1667, 0.3621], ["N", 0.1667, 0.6667, 0.349], ["N", 0.3333, 1.0, 0.349], ["N", 0.1667, 0.1667, 0.349], ["N", 0.3333, 0.5, 0.349], ["N", 0.5, 0.8333, 0.349], ["N", 0.5, 0.3333, 0.349], ["N", 0.6667, 0.6667, 0.349], ["N", 0.8333, 1.0, 0.349], ["N", 0.6667, 0.1667, 0.349], ["N", 0.8333, 0.5, 0.349], ["N", 0.0, 0.8333, 0.349], ["N", 1.0, 0.3333, 0.349], ["H", 0.3333, 1.0, 0.3281], ["H", 0.1667, 0.1667, 0.3281], ["H", 0.3333, 0.5, 0.3281], ["H", 0.5, 0.8333, 0.3281], ["H", 0.6667, 0.6667, 0.3281], ["H", 0.6667, 0.1667, 0.3281], ["H", 0.8333, 0.5, 0.3281], ["H", 0.0, 0.8333, 0.3281], ["H", 1.0, 0.3333, 0.3281], ["Ga", 0.0055, 0.503, 0.0004], ["Ga", 0.169, 0.8369, 0.0004], ["Ga", 0.9974, 0.0001, 0.0003], ["Ga", 0.1682, 0.3308, 0.0004], ["Ga", 0.3354, 0.6693, 0.9997], ["Ga", 0.3375, 0.1675, 0.0005], ["Ga", 0.5041, 0.5058, 0.0001], ["Ga", 0.6663, 0.8339, 0.0007], ["Ga", 0.5045, 0.0055, 0.9989], ["Ga", 0.6702, 0.3393, 0.9986], ["Ga", 0.8384, 0.6672, 0.0008], ["Ga", 0.8358, 0.1716, 0.9992], ["N", 0.1701, 0.6701, 0.0133], ["N", 0.3376, 0.0022, 0.0133], ["N", 0.168, 0.1647, 0.0131], ["N", 0.3344, 0.5008, 0.0127], ["N", 0.5008, 0.8365, 0.0129], ["N", 0.5033, 0.3377, 0.0126], ["N", 0.6706, 0.6691, 0.0134], ["N", 0.8324, 0.0035, 0.013], ["N", 0.6702, 0.1726, 0.0124], ["N", 0.8368, 0.5, 0.0133], ["N", 0.0016, 0.8363, 0.0135], ["N", 0.0032, 0.3341, 0.013], ["Ga", 0.1673, 0.6672, 0.0532], ["Ga", 0.3342, 0.0001, 0.0531], ["Ga", 0.1669, 0.1662, 0.0532], ["Ga", 0.3336, 0.5003, 0.053], ["Ga", 0.4999, 0.834, 0.053], ["Ga", 0.5009, 0.334, 0.0529], ["Ga", 0.6673, 0.667, 0.0533], ["Ga", 0.8333, 0.0007, 0.0531], ["Ga", 0.6671, 0.1675, 0.0526], ["Ga", 0.8335, 0.4995, 0.0532], ["Ga", 0.0004, 0.8338, 0.0533], ["Ga", 0.0002, 0.3332, 0.0531], ["N", 0.0, 0.5, 0.0663], ["N", 0.1667, 0.8333, 0.0663], ["N", 0.0, 0.0, 0.0663], ["N", 0.1667, 0.3333, 0.0663], ["N", 0.3333, 0.6667, 0.0663], ["N", 0.3333, 0.1667, 0.0663], ["N", 0.5, 0.5, 0.0663], ["N", 0.6667, 0.8333, 0.0663], ["N", 0.5, 0.0, 0.0663], ["N", 0.6667, 0.3333, 0.0663], ["N", 0.8333, 0.6667, 0.0663], ["N", 0.8333, 0.1667, 0.0663], ["Ga", 0.0, 0.5, 0.1065], ["Ga", 0.1667, 0.8333, 0.1065], ["Ga", 0.0, 0.0, 0.1065], ["Ga", 0.1667, 0.3333, 0.1065], ["Ga", 0.3333, 0.6667, 0.1065], ["Ga", 0.3333, 0.1667, 0.1065], ["Ga", 0.5, 0.5, 0.1065], ["Ga", 0.6667, 0.8333, 0.1065], ["Ga", 0.5, 0.0, 0.1065], ["Ga", 0.6667, 0.3333, 0.1065], ["Ga", 0.8333, 0.6667, 0.1065], ["Ga", 0.8333, 0.1667, 0.1065], ["N", 0.1667, 0.6667, 0.1196], ["N", 0.3333, 1.0, 0.1196], ["N", 0.1667, 0.1667, 0.1196], ["N", 0.3333, 0.5, 0.1196], ["N", 0.5, 0.8333, 0.1196], ["N", 0.5, 0.3333, 0.1196], ["N", 0.6667, 0.6667, 0.1196], ["N", 0.8333, 1.0, 0.1196], ["N", 0.6667, 0.1667, 0.1196], ["N", 0.8333, 0.5, 0.1196], ["N", 0.0, 0.8333, 0.1196], ["N", 1.0, 0.3333, 0.1196], ["Ga", 0.1667, 0.6667, 0.1597], ["Ga", 0.3333, 1.0, 0.1597], ["Ga", 0.1667, 0.1667, 0.1597], ["Ga", 0.3333, 0.5, 0.1597], ["Ga", 0.5, 0.8333, 0.1597], ["Ga", 0.5, 0.3333, 0.1597], ["Ga", 0.6667, 0.6667, 0.1597], ["Ga", 0.8333, 1.0, 0.1597], ["Ga", 0.6667, 0.1667, 0.1597], ["Ga", 0.8333, 0.5, 0.1597], ["Ga", 0.0, 0.8333, 0.1597], ["Ga", 1.0, 0.3333, 0.1597], ["N", 0.0, 0.5, 0.1728], ["N", 0.1667, 0.8333, 0.1728], ["N", 0.0, 0.0, 0.1728], ["N", 0.1667, 0.3333, 0.1728], ["N", 0.3333, 0.6667, 0.1728], ["N", 0.3333, 0.1667, 0.1728], ["N", 0.5, 0.5, 0.1728], ["N", 0.6667, 0.8333, 0.1728], ["N", 0.5, 0.0, 0.1728], ["N", 0.6667, 0.3333, 0.1728], ["N", 0.8333, 0.6667, 0.1728], ["N", 0.8333, 0.1667, 0.1728], ["Ga", 0.0, 0.5, 0.2129], ["Ga", 0.1667, 0.8333, 0.2129], ["Ga", 0.0, 0.0, 0.2129], ["Ga", 0.1667, 0.3333, 0.2129], ["Ga", 0.3333, 0.6667, 0.2129], ["Ga", 0.3333, 0.1667, 0.2129], ["Ga", 0.5, 0.5, 0.2129], ["Ga", 0.6667, 0.8333, 0.2129], ["Ga", 0.5, 0.0, 0.2129], ["Ga", 0.6667, 0.3333, 0.2129], ["Ga", 0.8333, 0.6667, 0.2129], ["Ga", 0.8333, 0.1667, 0.2129], ["N", 0.1667, 0.6667, 0.226], ["N", 0.3333, 1.0, 0.226], ["N", 0.1667, 0.1667, 0.226], ["N", 0.3333, 0.5, 0.226], ["N", 0.5, 0.8333, 0.226], ["N", 0.5, 0.3333, 0.226], ["N", 0.6667, 0.6667, 0.226], ["N", 0.8333, 1.0, 0.226], ["N", 0.6667, 0.1667, 0.226], ["N", 0.8333, 0.5, 0.226], ["N", 0.0, 0.8333, 0.226], ["N", 1.0, 0.3333, 0.226], ["H", 0.3333, 1.0, 0.2469], ["H", 0.1667, 0.1667, 0.2469], ["H", 0.3333, 0.5, 0.2469], ["H", 0.5, 0.8333, 0.2469], ["H", 0.6667, 0.6667, 0.2469], ["H", 0.6667, 0.1667, 0.2469], ["H", 0.8333, 0.5, 0.2469], ["H", 0.0, 0.8333, 0.2469], ["H", 1.0, 0.3333, 0.2469], ["Zn", 0.3144, 0.9992, 0.7346], ["O", 0.2902, 0.183, 0.8646], ["O", 0.875, 0.8669, 0.7078], ["O", 0.1656, 0.4584, 0.9156], ["Zn", 0.1017, 0.8778, 0.7882], ["O", 0.3365, 0.1806, 0.6157], ["Zn", 0.0134, 0.6944, 0.6276], ["O", 0.7882, 0.5079, 0.6615], ["Mg", 0.8531, 0.7125, 0.6803], ["Zn", 0.6711, 0.8665, 0.6796], ["O", 0.3438, 0.8416, 0.9213], ["O", 0.8965, 0.7085, 0.8515], ["Zn", 0.7, 0.5816, 0.859], ["O", 0.0617, 0.5483, 0.857], ["O", 0.6423, 0.7153, 0.8637], ["Zn", 0.9094, 0.881, 0.8386], ["Mg", 0.9739, 0.7581, 0.8897], ["Mg", 0.6774, 0.1955, 0.9404], ["Mg", 0.3269, 0.642, 0.6749], ["Zn", 0.2228, 0.1943, 0.7521], ["O", 0.4912, 0.3413, 0.693], ["Zn", 0.316, 0.72, 0.7932], ["Zn", 0.0192, 0.8495, 0.7279], ["O", 0.4779, 0.8216, 0.6595], ["O", 0.1683, 0.3171, 0.9619], ["Zn", 0.8154, 0.0009, 0.9462], ["Mg", 0.8256, 0.3316, 0.6337], ["O", 0.094, 0.9944, 0.8181], ["Zn", 0.2191, 0.6693, 0.7317], ["O", 0.8389, 0.2584, 0.771], ["O", 0.0655, 0.2041, 0.7685], ["Zn", 0.4916, 0.9903, 0.6798], ["O", 0.6816, 0.9521, 0.9151], ["O", 0.7111, 0.4425, 0.7512], ["Zn", 0.6788, 0.0135, 0.6302], ["Zn", 0.1392, 0.4641, 0.8345], ["Zn", 0.1449, 0.5002, 0.6304], ["O", 0.3259, 0.6586, 0.6123], ["Zn", 0.1235, 0.0535, 0.8848], ["Zn", 0.0648, 0.3884, 0.7714], ["O", 0.2576, 0.0474, 0.7691], ["O", 0.5146, 0.5027, 0.6126], ["Zn", 0.1792, 0.6888, 0.9427], ["Mg", 0.4741, 0.7078, 0.8498], ["Zn", 0.2705, 0.3159, 0.8402], ["Mg", 0.6948, 0.6829, 0.9457], ["O", 0.6708, 0.353, 0.9598], ["O", 0.2873, 0.8463, 0.7121], ["O", 0.1684, 0.8455, 0.9629], ["O", 0.0243, 0.8273, 0.6576], ["O", 0.0507, 0.4946, 0.7401], ["O", 0.722, 0.934, 0.7568], ["Zn", 0.4243, 0.0801, 0.787], ["O", 0.1607, 0.8765, 0.8679], ["Zn", 0.3294, 0.3523, 0.631], ["Zn", 0.2599, 0.0252, 0.8383], ["Zn", 0.0724, 0.7084, 0.8388], ["Zn", 0.4514, 0.262, 0.8897], ["O", 0.661, 0.8272, 0.9627], ["O", 0.6631, 0.838, 0.6123], ["O", 0.3466, 0.1702, 0.9623], ["Zn", 0.2992, 0.4436, 0.8922], ["O", 0.5414, 0.1588, 0.9073], ["Zn", 0.6738, 0.8496, 0.7949], ["O", 0.147, 0.1476, 0.6617], ["Zn", 0.5807, 0.0114, 0.8915], ["Zn", 0.7252, 0.2918, 0.8817], ["O", 0.5113, 0.5213, 0.9613], ["O", 0.3226, 0.5075, 0.8558], ["Zn", 0.558, 0.321, 0.8286], ["O", 0.7744, 0.3136, 0.7096], ["O", 0.6342, 0.6616, 0.7788], ["O", 0.9767, 0.3692, 0.666], ["O", 0.503, 0.8187, 0.8137], ["O", 0.9581, 0.1853, 0.712], ["Zn", 0.9973, 0.0562, 0.69], ["O", 0.8352, 0.7715, 0.915], ["Zn", 0.9996, 0.1604, 0.6344], ["Zn", 0.5023, 0.6693, 0.6297], ["O", 0.7148, 0.1336, 0.859], ["Mg", 0.3346, 0.0006, 0.9408], ["O", 0.8476, 0.3544, 0.9137], ["O", 0.8385, 0.6791, 0.6114], ["O", 0.842, 0.1811, 0.6132], ["O", 0.3396, 0.6672, 0.9614], ["O", 0.6294, 0.9854, 0.7042], ["O", 0.2005, 0.7991, 0.8083], ["O", 0.9714, 0.6646, 0.7054], ["Zn", 0.0773, 0.3829, 0.7061], ["Zn", 0.4979, 0.1571, 0.6307], ["Zn", 0.6847, 0.5088, 0.6279], ["O", 0.5021, 0.9965, 0.6129], ["Zn", 0.8851, 0.5029, 0.73], ["O", 0.38, 0.5122, 0.657], ["Zn", 0.1745, 0.8319, 0.68], ["Zn", 0.4755, 0.4827, 0.7871], ["Zn", 0.6866, 0.2357, 0.7436], ["Zn", 0.5025, 0.8487, 0.9434], ["Zn", 0.5518, 0.4275, 0.7311], ["O", 0.0191, 0.5067, 0.9627], ["Zn", 0.2888, 0.8372, 0.8849], ["O", 0.5804, 0.6186, 0.7184], ["O", 0.0671, 0.2573, 0.8346], ["O", 0.197, 0.5165, 0.7971], ["Zn", 0.7784, 0.6058, 0.779], ["O", 0.0215, 0.6525, 0.9154], ["O", 0.9971, 0.9979, 0.6135], ["Zn", 0.5304, 0.5383, 0.6809], ["O", 0.3913, 0.3665, 0.9143], ["O", 0.9833, 0.0022, 0.962], ["Zn", 0.7295, 0.7818, 0.7378], ["O", 0.4545, 0.8631, 0.8667], ["O", 0.8442, 0.6636, 0.9631], ["Zn", 0.0314, 0.5015, 0.8949], ["O", 0.6249, 0.3847, 0.8664], ["O", 0.7355, 0.4655, 0.8097], ["Mg", 0.025, 0.1181, 0.805], ["O", 0.6905, 0.715, 0.6618], ["Zn", 0.8847, 0.1133, 0.7487], ["Zn", 0.9792, 0.54, 0.6759], ["O", 0.6639, 0.3312, 0.6127], ["O", 0.2655, 0.5403, 0.7086], ["O", 0.4635, 0.1076, 0.8244], ["Zn", 0.0031, 0.8437, 0.9437], ["Zn", 0.8664, 0.5153, 0.9419], ["Zn", 0.4953, 0.3466, 0.9464], ["O", 0.8286, 0.034, 0.66], ["O", 0.4122, 0.3482, 0.814], ["O", 0.1634, 0.0126, 0.9205], ["O", 0.1863, 0.0614, 0.7176], ["O", 0.5117, 0.0732, 0.7528], ["Zn", 0.3234, 0.4934, 0.9466], ["O", 0.9853, 0.5077, 0.6134], ["Mg", 0.3035, 0.165, 0.6847], ["O", 0.382, 0.3908, 0.7518], ["Zn", 0.6574, 0.3325, 0.6819], ["Mg", 0.1618, 0.0048, 0.6349], ["O", 0.6527, 0.1785, 0.6589], ["O", 0.9455, 0.7698, 0.7638], ["O", 0.839, 0.1812, 0.9602], ["Mg", 0.5454, 0.917, 0.7411], ["O", 0.5166, 0.0217, 0.9611], ["O", 0.1748, 0.6672, 0.6584], ["Zn", 0.7938, 0.3622, 0.7923], ["Zn", 0.8807, 0.1204, 0.8509], ["Mg", 0.803, 0.1726, 0.6867], ["O", 0.3915, 0.7321, 0.7545], ["O", 0.1572, 0.3377, 0.6147], ["Zn", 0.5466, 0.9903, 0.8351], ["Zn", 0.1719, 0.153, 0.946], ["O", 0.1866, 0.8531, 0.6123], ["O", 0.8319, 0.979, 0.8176], ["Zn", 0.7563, 0.8571, 0.8907], ["O", 0.3438, 0.0245, 0.6641], ["Zn", 0.0115, 0.3446, 0.9432], ["Mg", 0.3377, 0.827, 0.6308], ["O", 0.9367, 0.0015, 0.873], ["Zn", 0.8269, 0.8378, 0.6301], ["Mg", 0.4014, 0.5709, 0.7374]]}, "structure_after_r2scan": {"lattice_angstrom": [[9.567, 5.524, 0.0], [-9.567, 5.524, 0.0], [0.0, 0.0, 48.792]], "sites_fractional": [["Ga", 0.996, 0.5012, 0.5749], ["Ga", 0.169, 0.837, 0.5752], ["Ga", 0.9971, 0.999, 0.5761], ["Ga", 0.1628, 0.3325, 0.5762], ["Ga", 0.3295, 0.6633, 0.5747], ["Ga", 0.333, 0.1687, 0.577], ["Ga", 0.5007, 0.4991, 0.5746], ["Ga", 0.6637, 0.8328, 0.5744], ["Ga", 0.4991, 0.9984, 0.5747], ["Ga", 0.6645, 0.3312, 0.5738], ["Ga", 0.8329, 0.6693, 0.5736], ["Ga", 0.8344, 0.1693, 0.5756], ["N", 0.1644, 0.6673, 0.562], ["N", 0.3347, 0.0043, 0.5623], ["N", 0.1654, 0.1667, 0.5633], ["N", 0.3315, 0.497, 0.5624], ["N", 0.4963, 0.8308, 0.5616], ["N", 0.4973, 0.3315, 0.5618], ["N", 0.665, 0.6672, 0.5614], ["N", 0.8322, 0.0008, 0.5623], ["N", 0.6663, 0.1648, 0.5617], ["N", 0.8306, 0.5004, 0.5614], ["N", 0.0015, 0.8359, 0.5619], ["N", 0.0, 0.336, 0.5621], ["Ga", 0.1663, 0.6669, 0.522], ["Ga", 0.3337, 0.0011, 0.5222], ["Ga", 0.1668, 0.1668, 0.5227], ["Ga", 0.3329, 0.4993, 0.5222], ["Ga", 0.4995, 0.8331, 0.5218], ["Ga", 0.4991, 0.3326, 0.5219], ["Ga", 0.6663, 0.6667, 0.5216], ["Ga", 0.8335, 0.0004, 0.5222], ["Ga", 0.6669, 0.1662, 0.5219], ["Ga", 0.8332, 0.5001, 0.5216], ["Ga", 0.0007, 0.8342, 0.522], ["Ga", 0.0002, 0.3337, 0.5221], ["N", 0.0, 0.5, 0.5087], ["N", 0.1667, 0.8333, 0.5087], ["N", 0.0, 0.0, 0.5087], ["N", 0.1667, 0.3333, 0.5087], ["N", 0.3333, 0.6667, 0.5087], ["N", 0.3333, 0.1667, 0.5087], ["N", 0.5, 0.5, 0.5087], ["N", 0.6667, 0.8333, 0.5087], ["N", 0.5, 0.0, 0.5087], ["N", 0.6667, 0.3333, 0.5087], ["N", 0.8333, 0.6667, 0.5087], ["N", 0.8333, 0.1667, 0.5087], ["Ga", 0.0, 0.5, 0.4686], ["Ga", 0.1667, 0.8333, 0.4686], ["Ga", 0.0, 0.0, 0.4686], ["Ga", 0.1667, 0.3333, 0.4686], ["Ga", 0.3333, 0.6667, 0.4686], ["Ga", 0.3333, 0.1667, 0.4686], ["Ga", 0.5, 0.5, 0.4686], ["Ga", 0.6667, 0.8333, 0.4686], ["Ga", 0.5, 0.0, 0.4686], ["Ga", 0.6667, 0.3333, 0.4686], ["Ga", 0.8333, 0.6667, 0.4686], ["Ga", 0.8333, 0.1667, 0.4686], ["N", 0.1667, 0.6667, 0.4555], ["N", 0.3333, 1.0, 0.4555], ["N", 0.1667, 0.1667, 0.4555], ["N", 0.3333, 0.5, 0.4555], ["N", 0.5, 0.8333, 0.4555], ["N", 0.5, 0.3333, 0.4555], ["N", 0.6667, 0.6667, 0.4555], ["N", 0.8333, 1.0, 0.4555], ["N", 0.6667, 0.1667, 0.4555], ["N", 0.8333, 0.5, 0.4555], ["N", 0.0, 0.8333, 0.4555], ["N", 1.0, 0.3333, 0.4555], ["Ga", 0.1667, 0.6667, 0.4154], ["Ga", 0.3333, 1.0, 0.4154], ["Ga", 0.1667, 0.1667, 0.4154], ["Ga", 0.3333, 0.5, 0.4154], ["Ga", 0.5, 0.8333, 0.4154], ["Ga", 0.5, 0.3333, 0.4154], ["Ga", 0.6667, 0.6667, 0.4154], ["Ga", 0.8333, 1.0, 0.4154], ["Ga", 0.6667, 0.1667, 0.4154], ["Ga", 0.8333, 0.5, 0.4154], ["Ga", 0.0, 0.8333, 0.4154], ["Ga", 1.0, 0.3333, 0.4154], ["N", 0.0, 0.5, 0.4022], ["N", 0.1667, 0.8333, 0.4022], ["N", 0.0, 0.0, 0.4022], ["N", 0.1667, 0.3333, 0.4022], ["N", 0.3333, 0.6667, 0.4022], ["N", 0.3333, 0.1667, 0.4022], ["N", 0.5, 0.5, 0.4022], ["N", 0.6667, 0.8333, 0.4022], ["N", 0.5, 0.0, 0.4022], ["N", 0.6667, 0.3333, 0.4022], ["N", 0.8333, 0.6667, 0.4022], ["N", 0.8333, 0.1667, 0.4022], ["Ga", 0.0, 0.5, 0.3621], ["Ga", 0.1667, 0.8333, 0.3621], ["Ga", 0.0, 0.0, 0.3621], ["Ga", 0.1667, 0.3333, 0.3621], ["Ga", 0.3333, 0.6667, 0.3621], ["Ga", 0.3333, 0.1667, 0.3621], ["Ga", 0.5, 0.5, 0.3621], ["Ga", 0.6667, 0.8333, 0.3621], ["Ga", 0.5, 0.0, 0.3621], ["Ga", 0.6667, 0.3333, 0.3621], ["Ga", 0.8333, 0.6667, 0.3621], ["Ga", 0.8333, 0.1667, 0.3621], ["N", 0.1667, 0.6667, 0.349], ["N", 0.3333, 1.0, 0.349], ["N", 0.1667, 0.1667, 0.349], ["N", 0.3333, 0.5, 0.349], ["N", 0.5, 0.8333, 0.349], ["N", 0.5, 0.3333, 0.349], ["N", 0.6667, 0.6667, 0.349], ["N", 0.8333, 1.0, 0.349], ["N", 0.6667, 0.1667, 0.349], ["N", 0.8333, 0.5, 0.349], ["N", 0.0, 0.8333, 0.349], ["N", 1.0, 0.3333, 0.349], ["H", 0.3333, 1.0, 0.3281], ["H", 0.1667, 0.1667, 0.3281], ["H", 0.3333, 0.5, 0.3281], ["H", 0.5, 0.8333, 0.3281], ["H", 0.6667, 0.6667, 0.3281], ["H", 0.6667, 0.1667, 0.3281], ["H", 0.8333, 0.5, 0.3281], ["H", 0.0, 0.8333, 0.3281], ["H", 1.0, 0.3333, 0.3281], ["Ga", 0.0042, 0.5002, 0.0003], ["Ga", 0.1677, 0.8346, 0.0003], ["Ga", 0.9962, 0.9983, 0.0], ["Ga", 0.1671, 0.328, 0.0006], ["Ga", 0.3339, 0.6664, 0.9997], ["Ga", 0.3362, 0.1645, 0.0005], ["Ga", 0.5029, 0.5035, 0.9999], ["Ga", 0.6652, 0.8314, 0.0009], ["Ga", 0.5031, 0.0026, 0.999], ["Ga", 0.6691, 0.3369, 0.9986], ["Ga", 0.8379, 0.6649, 0.0008], ["Ga", 0.8343, 0.1692, 0.9991], ["N", 0.1689, 0.6677, 0.0132], ["N", 0.3365, 0.9995, 0.0134], ["N", 0.1671, 0.1622, 0.0131], ["N", 0.3337, 0.4986, 0.0127], ["N", 0.4996, 0.8339, 0.0129], ["N", 0.5023, 0.3357, 0.0125], ["N", 0.6698, 0.6666, 0.0134], ["N", 0.8315, 0.0015, 0.013], ["N", 0.669, 0.1705, 0.0124], ["N", 0.8359, 0.4977, 0.0133], ["N", 0.0008, 0.8347, 0.0134], ["N", 0.0022, 0.3318, 0.013], ["Ga", 0.1671, 0.667, 0.0531], ["Ga", 0.334, 0.9997, 0.0531], ["Ga", 0.1667, 0.1658, 0.0532], ["Ga", 0.3335, 0.5, 0.053], ["Ga", 0.4997, 0.8338, 0.0529], ["Ga", 0.5008, 0.3339, 0.0528], ["Ga", 0.6671, 0.6666, 0.0533], ["Ga", 0.8332, 0.0006, 0.053], ["Ga", 0.667, 0.1674, 0.0526], ["Ga", 0.8334, 0.4992, 0.0531], ["Ga", 0.0003, 0.8337, 0.0532], ["Ga", 1.0, 0.3329, 0.0531], ["N", 0.0, 0.5, 0.0663], ["N", 0.1667, 0.8333, 0.0663], ["N", 0.0, 0.0, 0.0663], ["N", 0.1667, 0.3333, 0.0663], ["N", 0.3333, 0.6667, 0.0663], ["N", 0.3333, 0.1667, 0.0663], ["N", 0.5, 0.5, 0.0663], ["N", 0.6667, 0.8333, 0.0663], ["N", 0.5, 0.0, 0.0663], ["N", 0.6667, 0.3333, 0.0663], ["N", 0.8333, 0.6667, 0.0663], ["N", 0.8333, 0.1667, 0.0663], ["Ga", 0.0, 0.5, 0.1065], ["Ga", 0.1667, 0.8333, 0.1065], ["Ga", 0.0, 0.0, 0.1065], ["Ga", 0.1667, 0.3333, 0.1065], ["Ga", 0.3333, 0.6667, 0.1065], ["Ga", 0.3333, 0.1667, 0.1065], ["Ga", 0.5, 0.5, 0.1065], ["Ga", 0.6667, 0.8333, 0.1065], ["Ga", 0.5, 0.0, 0.1065], ["Ga", 0.6667, 0.3333, 0.1065], ["Ga", 0.8333, 0.6667, 0.1065], ["Ga", 0.8333, 0.1667, 0.1065], ["N", 0.1667, 0.6667, 0.1196], ["N", 0.3333, 1.0, 0.1196], ["N", 0.1667, 0.1667, 0.1196], ["N", 0.3333, 0.5, 0.1196], ["N", 0.5, 0.8333, 0.1196], ["N", 0.5, 0.3333, 0.1196], ["N", 0.6667, 0.6667, 0.1196], ["N", 0.8333, 1.0, 0.1196], ["N", 0.6667, 0.1667, 0.1196], ["N", 0.8333, 0.5, 0.1196], ["N", 0.0, 0.8333, 0.1196], ["N", 1.0, 0.3333, 0.1196], ["Ga", 0.1667, 0.6667, 0.1597], ["Ga", 0.3333, 1.0, 0.1597], ["Ga", 0.1667, 0.1667, 0.1597], ["Ga", 0.3333, 0.5, 0.1597], ["Ga", 0.5, 0.8333, 0.1597], ["Ga", 0.5, 0.3333, 0.1597], ["Ga", 0.6667, 0.6667, 0.1597], ["Ga", 0.8333, 1.0, 0.1597], ["Ga", 0.6667, 0.1667, 0.1597], ["Ga", 0.8333, 0.5, 0.1597], ["Ga", 0.0, 0.8333, 0.1597], ["Ga", 1.0, 0.3333, 0.1597], ["N", 0.0, 0.5, 0.1728], ["N", 0.1667, 0.8333, 0.1728], ["N", 0.0, 0.0, 0.1728], ["N", 0.1667, 0.3333, 0.1728], ["N", 0.3333, 0.6667, 0.1728], ["N", 0.3333, 0.1667, 0.1728], ["N", 0.5, 0.5, 0.1728], ["N", 0.6667, 0.8333, 0.1728], ["N", 0.5, 0.0, 0.1728], ["N", 0.6667, 0.3333, 0.1728], ["N", 0.8333, 0.6667, 0.1728], ["N", 0.8333, 0.1667, 0.1728], ["Ga", 0.0, 0.5, 0.2129], ["Ga", 0.1667, 0.8333, 0.2129], ["Ga", 0.0, 0.0, 0.2129], ["Ga", 0.1667, 0.3333, 0.2129], ["Ga", 0.3333, 0.6667, 0.2129], ["Ga", 0.3333, 0.1667, 0.2129], ["Ga", 0.5, 0.5, 0.2129], ["Ga", 0.6667, 0.8333, 0.2129], ["Ga", 0.5, 0.0, 0.2129], ["Ga", 0.6667, 0.3333, 0.2129], ["Ga", 0.8333, 0.6667, 0.2129], ["Ga", 0.8333, 0.1667, 0.2129], ["N", 0.1667, 0.6667, 0.226], ["N", 0.3333, 1.0, 0.226], ["N", 0.1667, 0.1667, 0.226], ["N", 0.3333, 0.5, 0.226], ["N", 0.5, 0.8333, 0.226], ["N", 0.5, 0.3333, 0.226], ["N", 0.6667, 0.6667, 0.226], ["N", 0.8333, 1.0, 0.226], ["N", 0.6667, 0.1667, 0.226], ["N", 0.8333, 0.5, 0.226], ["N", 0.0, 0.8333, 0.226], ["N", 1.0, 0.3333, 0.226], ["H", 0.3333, 1.0, 0.2469], ["H", 0.1667, 0.1667, 0.2469], ["H", 0.3333, 0.5, 0.2469], ["H", 0.5, 0.8333, 0.2469], ["H", 0.6667, 0.6667, 0.2469], ["H", 0.6667, 0.1667, 0.2469], ["H", 0.8333, 0.5, 0.2469], ["H", 0.0, 0.8333, 0.2469], ["H", 1.0, 0.3333, 0.2469], ["Zn", 0.2862, 0.9974, 0.7342], ["O", 0.2725, 0.1598, 0.8659], ["O", 0.8984, 0.8542, 0.7106], ["O", 0.1565, 0.4413, 0.9151], ["Zn", 0.0673, 0.8471, 0.7882], ["O", 0.3344, 0.1737, 0.6164], ["Zn", 0.0051, 0.685, 0.6283], ["O", 0.7881, 0.4903, 0.658], ["Mg", 0.8488, 0.7026, 0.6813], ["Zn", 0.6575, 0.8567, 0.6794], ["O", 0.3379, 0.8313, 0.9215], ["O", 0.8778, 0.6832, 0.8521], ["Zn", 0.6809, 0.5594, 0.86], ["O", 0.052, 0.5263, 0.8561], ["O", 0.63, 0.6981, 0.865], ["Zn", 0.8872, 0.8555, 0.8398], ["Mg", 0.9623, 0.7368, 0.8895], ["Mg", 0.6733, 0.1884, 0.94], ["Mg", 0.3161, 0.629, 0.6754], ["Zn", 0.213, 0.1925, 0.7536], ["O", 0.4978, 0.3479, 0.6924], ["Zn", 0.3087, 0.7101, 0.7936], ["Zn", 0.9906, 0.7644, 0.7314], ["O", 0.4658, 0.8107, 0.6605], ["O", 0.1668, 0.3118, 0.9623], ["Zn", 0.811, 0.9954, 0.9462], ["Mg", 0.8199, 0.3303, 0.6341], ["O", 0.0715, 0.9627, 0.8195], ["Zn", 0.1962, 0.6512, 0.7344], ["O", 0.783, 0.2089, 0.7689], ["O", 0.0497, 0.1906, 0.7708], ["Zn", 0.497, 0.9937, 0.6786], ["O", 0.674, 0.9414, 0.9156], ["O", 0.6804, 0.4093, 0.7524], ["Zn", 0.6763, 0.0106, 0.6295], ["Zn", 0.1385, 0.4472, 0.835], ["Zn", 0.139, 0.4914, 0.6302], ["O", 0.3199, 0.6525, 0.6126], ["Zn", 0.1035, 0.0375, 0.8859], ["Zn", 0.0904, 0.3825, 0.7725], ["O", 0.2172, 0.0236, 0.7699], ["O", 0.5086, 0.497, 0.6128], ["Zn", 0.1734, 0.681, 0.9428], ["Mg", 0.4646, 0.6921, 0.85], ["Zn", 0.2545, 0.2895, 0.841], ["Mg", 0.6935, 0.6769, 0.9461], ["O", 0.6687, 0.3474, 0.9597], ["O", 0.1829, 0.8091, 0.7199], ["O", 0.1659, 0.8395, 0.9628], ["O", 0.0159, 0.8148, 0.6583], ["O", 0.0361, 0.4712, 0.7451], ["O", 0.7122, 0.9135, 0.7573], ["Zn", 0.3845, 0.0544, 0.7871], ["O", 0.1456, 0.849, 0.8675], ["Zn", 0.3236, 0.3459, 0.6319], ["Zn", 0.2403, 0.003, 0.8397], ["Zn", 0.0519, 0.6828, 0.8381], ["Zn", 0.4348, 0.2379, 0.8904], ["O", 0.6597, 0.821, 0.963], ["O", 0.6559, 0.8298, 0.6126], ["O", 0.3447, 0.1628, 0.9626], ["Zn", 0.2908, 0.4234, 0.8925], ["O", 0.5277, 0.1412, 0.9082], ["Zn", 0.6594, 0.8258, 0.7956], ["O", 0.1443, 0.1411, 0.6622], ["Zn", 0.5693, 0.9958, 0.8916], ["Zn", 0.7107, 0.2768, 0.881], ["O", 0.509, 0.5154, 0.961], ["O", 0.3169, 0.4874, 0.8563], ["Zn", 0.5341, 0.2993, 0.8279], ["O", 0.7513, 0.2822, 0.7101], ["O", 0.5952, 0.6286, 0.7861], ["O", 0.9725, 0.3552, 0.6671], ["O", 0.4891, 0.8052, 0.8142], ["O", 0.9526, 0.17, 0.7132], ["Zn", 0.026, 0.0501, 0.698], ["O", 0.8299, 0.7588, 0.915], ["Zn", 0.9928, 0.152, 0.6374], ["Zn", 0.4946, 0.6616, 0.63], ["O", 0.6991, 0.1178, 0.8589], ["Mg", 0.3334, 0.9941, 0.9403], ["O", 0.8351, 0.3409, 0.9128], ["O", 0.8334, 0.6758, 0.6115], ["O", 0.8394, 0.1798, 0.6134], ["O", 0.3361, 0.6602, 0.9615], ["O", 0.6155, 0.971, 0.7052], ["O", 0.1639, 0.7548, 0.8049], ["O", 0.9138, 0.6011, 0.7063], ["Zn", 0.0729, 0.3653, 0.7065], ["Zn", 0.4998, 0.1567, 0.6292], ["Zn", 0.6791, 0.5021, 0.6271], ["O", 0.4965, 0.9895, 0.6129], ["Zn", 0.8596, 0.4529, 0.7335], ["O", 0.3769, 0.5068, 0.658], ["Zn", 0.1696, 0.8267, 0.6802], ["Zn", 0.4082, 0.4696, 0.7916], ["Zn", 0.6406, 0.2064, 0.7425], ["Zn", 0.4987, 0.8409, 0.9434], ["Zn", 0.5335, 0.4198, 0.733], ["O", 0.0152, 0.4989, 0.9626], ["Zn", 0.2767, 0.8174, 0.8853], ["O", 0.5792, 0.6177, 0.7202], ["O", 0.0537, 0.2388, 0.8346], ["O", 0.2352, 0.5011, 0.7981], ["Zn", 0.7281, 0.5645, 0.7823], ["O", 0.0155, 0.6361, 0.9151], ["O", 0.9914, 0.9931, 0.6142], ["Zn", 0.5318, 0.5383, 0.682], ["O", 0.3765, 0.3443, 0.9154], ["O", 0.9808, 0.9984, 0.9617], ["Zn", 0.7466, 0.7795, 0.7384], ["O", 0.4435, 0.8454, 0.8672], ["O", 0.8435, 0.6583, 0.9632], ["Zn", 0.0213, 0.483, 0.8943], ["O", 0.6027, 0.3627, 0.8665], ["O", 0.7177, 0.4311, 0.8112], ["Mg", 0.011, 0.093, 0.806], ["O", 0.6893, 0.7097, 0.6634], ["Zn", 0.8674, 0.106, 0.7507], ["Zn", 0.9732, 0.5257, 0.6768], ["O", 0.6604, 0.3262, 0.6115], ["O", 0.2504, 0.5343, 0.7098], ["O", 0.4382, 0.0813, 0.824], ["Zn", 0.0003, 0.8397, 0.9436], ["Zn", 0.8614, 0.506, 0.9417], ["Zn", 0.4924, 0.3396, 0.9467], ["O", 0.8097, 0.0219, 0.6593], ["O", 0.3819, 0.3126, 0.8125], ["O", 0.1584, 0.0037, 0.9206], ["O", 0.213, 0.109, 0.7175], ["O", 0.469, 0.0427, 0.7517], ["Zn", 0.3194, 0.487, 0.9466], ["O", 0.9836, 0.5032, 0.6133], ["Mg", 0.3142, 0.1755, 0.6836], ["O", 0.3629, 0.3899, 0.7524], ["Zn", 0.6604, 0.3324, 0.6821], ["Mg", 0.1526, 0.9968, 0.6357], ["O", 0.6413, 0.171, 0.6582], ["O", 0.8952, 0.7345, 0.7661], ["O", 0.8358, 0.176, 0.9602], ["Mg", 0.5394, 0.9074, 0.743], ["O", 0.5145, 0.0146, 0.9612], ["O", 0.1663, 0.6591, 0.6599], ["Zn", 0.7635, 0.3233, 0.7918], ["Zn", 0.8635, 0.1018, 0.8505], ["Mg", 0.7993, 0.1574, 0.6877], ["O", 0.3758, 0.7257, 0.754], ["O", 0.1536, 0.3312, 0.615], ["Zn", 0.5308, 0.9745, 0.8352], ["Zn", 0.1733, 0.1498, 0.9455], ["O", 0.1807, 0.8466, 0.6131], ["O", 0.816, 0.9587, 0.8185], ["Zn", 0.7446, 0.8419, 0.8916], ["O", 0.3339, 0.0099, 0.668], ["Zn", 0.009, 0.336, 0.9436], ["Mg", 0.3319, 0.8197, 0.6314], ["O", 0.921, 0.986, 0.8733], ["Zn", 0.8207, 0.8334, 0.6312], ["Mg", 0.3987, 0.5723, 0.7378]]}, "definitions": "The barrier for holes is the channel's valence edge less the insulator's, and that for electrons is the insulator's conduction edge less the channel's. By our own rule, the glass's valence edge passes over one filled level for every 20 anions, which in oxides usually puts it 0.2 to 0.7 eV under the highest, and with nitrogen can put it further. Its conduction edge passes over up to as many empty levels that are spread over fewer than ten atoms.", "run_times": ["r²SCAN and HSE06 on the channel's crystal (4 atoms): 11 s on 16 vCPUs (Intel Xeon).", "melt, quench and vibrations of the glass with PET-MAD, 6 runs (140 atoms): 1,102 to 3,442 s each on 4 vCPUs (AMD EPYC, Intel Xeon).", "r²SCAN relaxation of the glass in the DFT code, 6 runs (140 atoms): 348 to 850 s each on 16 vCPUs (Intel Xeon).", "levels of the glass in the DFT code, once with HSE06 and twice with dielectric-dependent PBE0, 6 runs (140 atoms): 818 to 3,682 s each on 16 vCPUs (Intel Xeon).", "melt and quench of the insulator on the channel with PET-MAD, 10 runs (327 atoms): 1,669 to 2,288 s each on 16 vCPUs (AMD EPYC).", "r²SCAN relaxation of the stack in the DFT code, 10 runs (417 atoms): 431 to 1,272 s each on 16 vCPUs (Intel Xeon)."]}